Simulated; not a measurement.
{"film": "amorphous InGaZnO₄ (cooled at 270 K/ps)", "defect": "two H in an oxygen vacancy", "series": "Pairs of H in oxygen vacancies in amorphous InGaZnO₄ (cooled at 270 K/ps), from site to site", "method": "Plane-wave PAW DFT in our DFT code, at the one k-point (¼, ¼, ¼) and at the film's own fixed lattice. r²SCAN found the structures, with the middle of a smooth cutoff at 330 eV in the searches and then at 540 eV. HSE06, DD-PBE0 and HISS are single points at those structures, at 510 eV. DD-PBE0 has 1/ε∞ = 0.279 of exact exchange, by the film's calculated ε∞, and HISS is a double range-separated hybrid. An even number of electrons was relaxed without spin, and then tested for a lower magnetic state in r²SCAN, but in the hybrids only at saddles with a narrow gap. \"HSE06, relaxed\" is no single point, but has each structure converged again in HSE06. At each charge DFT relaxed starting structures about the site, and for a full shell that stayed there a learned potential proposed more. The lowest form at the site was taken, which needn't be the lowest in the cell. Where hops were searched, it then settled, step by step, into any lower minimum that it reaches with its electrons kept, either over less than 0.2 eV or, if that minimum is no hop away, by a way no higher than its lowest hop. Values are for the settled form unless they say otherwise. At charge 0 only forms with both H on metals were searched, and others may lie lower. At +2, which was searched less widely, the pair is H₂, or one H on metal with a hydroxyl near it. A formation energy has the Fermi level at the conduction edge, counts O from ½O₂ and H from ½H₂ at rest, and has Kumagai and Oba's correction for a charge's images. A level (q/q′) is the Fermi level at which those charges tie. Levels are counted from the same method's conduction edge in the perfect cell, with its atoms at rest, so a negative one is in the gap and a positive one in the band. That edge is at Γ, from a 2×2×2 mesh. Electrons that spread over more than a quarter of the atoms are the band's, and give no value. Atoms' shares and charges, lengths and harmonic wavenumbers are r²SCAN's. A free energy adds the ideal gas and three modes for each atom that comes or goes, and no other change in the film's vibrations or edges. To see whether the glass itself had relaxed, each full shell's form was undone, with any missing O put back in the best of up to 25 holes. A form one hop away wasn't, and may include such a gain. It's the end of one of the lowest few hops, and others may end lower. In, Ga and Zn count as bonded to O within 2.65, 2.35 and 2.5 Å, and to H within 2.45, 2.2 and 2.25. A bond to O is broken or made if it passes that by 0.15 Å on both sides. Coordinates are in Å from the O, the vacant site, the H or the middle of two H.", "film's_making": "The film is modelled by 8 cubic, periodic and stoichiometric cells of 168 atoms, with no surface and no hydrogen of their own. A learned potential cooled each from a melt, at 270 K/ps from 1,900 to 700 K, at no pressure. r²SCAN relaxed the cells to zero pressure, though a cube keeps a shear stress of about 1 GPa, and aged them: it put a vacancy (neutral, and +2) or a proton at each O, or a hydride beside each metal atom, relaxed, undid that and relaxed again, and kept any form that was over 0.04 eV lower with no O–O or metal–metal bond. A wider search can still find lower ones. A sputtered or ALD film isn't made so, and its structure may differ.", "known_errors": "At 34 sites r²SCAN's search was repeated with twice the effort and another seed. Of their 60 forms, 49 kept their energy within 0.05 eV. Seven came out lower, by up to 0.4 eV (about 30% of r²SCAN's gap), and four higher, by up to 0.75. Forms in five compositions were relaxed again in cells eight times as large, in r²SCAN at the lower cutoff and with no new search. Some bare vacancies then gave their electrons to the band, and fell by 0.4 to 1.5 eV (30% of r²SCAN's gap or more), so the small cell can hold forms that a film wouldn't. They were all three neutral ones whose filled level lay within 0.3 eV of the conduction edge, three of 13 from there to 0.7, and seven of nine at +1 within 0.6, but none of 13 deeper forms. With electrons kept at the defect, 39 levels moved by 0.05 eV (root mean square; 4% of that gap), and 81 formation energies by 0.06, but 20 others, in which more than five atoms move over 0.5 Å, by 0.18 (15%). At the same structures, 16 r²SCAN levels differed in VASP by 0.04 eV, and 40 formation energies by 0.07 (root mean squares; 3 and 5% of the gap). From each method's conduction edge, 29 levels lay on average 0.57 eV higher in r²SCAN than in the RPA with G₀W₀'s edge, and 0.40 higher in HSE06 (19 and 14% of G₀W₀'s gap). DD-PBE0's and HISS's differed from the RPA's by 2 and 5% of it (root mean squares), though their gaps are 17% wider.", "lab_check": "We found no measured thermodynamic level or formation energy of this defect in an amorphous film, so those and their trends with composition are unchecked. HSE06's gap of amorphous InGaZnO₄ is 21% under measured ones, and DD-PBE0's and HISS's are 8 to 9% over.", "cell": {"atoms": "In24 Ga24 Zn24 O96", "side_Å": 13.01, "film's_density_g/cm³": 5.75}, "site": "cell 3, site 167 (In2Zn2), an O that was chosen at random, apart from its cell's others", "that_O_in_the_perfect_film": {"its_metals_(and_how_many_O_each_has)": "Zn at 1.87 Å (4 O), Zn at 1.98 Å (5 O), In at 2.08 Å (6 O), In at 2.22 Å (6 O)", "Bader_charge_e": -1.28, "electron's_potential_energy_over_the_mean_at_O_eV": 0.01, "atoms_within_3.5_Å_xyz": "O 0.00 0.00 0.00; Zn 1.79 0.53 0.11; Zn -1.15 1.17 1.11; In -0.73 -1.91 0.37; In -0.85 0.46 -2.00; O -1.79 1.94 -0.72; O -2.22 -1.23 -1.16; O -2.32 -0.46 1.55; O 0.40 2.81 0.68; O 0.77 -0.56 -2.86; O 2.45 -0.05 1.87; O 0.49 2.16 -2.21; O 0.63 -2.90 -1.22; O 0.92 -2.73 1.44; O 3.10 -0.84 -0.57; Ga -0.25 3.32 -1.02"}, "cell's_gap_eV": {"r²SCAN": 1.24, "HSE06": 2.32, "DD-PBE0": 3.29, "HISS": 3.19, "HSE06, relaxed": 2.4}, "calculated_static_permittivity_in_the_correction": 12.3, "charges": [{"charge": "+2", "starting_structures": "31, of which 3 went to another place or bonding", "hydrogen_is": "one H on metal and a hydroxyl", "hydrogen": [{"nearest_O_Å": 2.741, "its_metals": "Zn at 1.63 Å (3 O), Zn at 1.70 Å (4 O)", "other_H_Å": 2.532, "Bader_charge_e": -0.41}, {"nearest_O_Å": 0.978, "next_O_Å": 2.33, "between_those_O_Å": 3.25, "nearest_O's_metals": "Ga at 1.97 Å (5 O), In at 2.22 Å (6 O), In at 2.48 Å (6 O)", "other_H_Å": 2.532, "Bader_charge_e": 0.61}], "from_the_chosen_site_Å": 0.98, "film's_change": {"furthest_move": "In by 2.01 Å", "move_over_0.5_Å": "2 In, 5 O and 3 Zn", "bonds_broken": "3 In–O and 3 Zn–O", "bonds_made": "2 In–O, 1 Ga–O and 3 Zn–O"}, "H's_wavenumbers_cm⁻¹": [3552, 1601, 1067, 987, 842, 548], "formation_energy_eV": {"r²SCAN": 2.18, "HSE06": 2.49, "DD-PBE0": 3.36, "HISS": 3.52, "HSE06, relaxed": 2.56}, "of_which_the_images'_correction_in_r²SCAN_eV": 0.37, "to_add_for_a_free_energy_eV": {"note": "Those two gases can't be in equilibrium together. In H₂, water sets a far lower potential for O, which wasn't calculated."}}, {"charge": "+1", "starting_structures": "2, of which 2 gave electrons to the conduction band", "no_form": "r²SCAN found none here, and the hybrids weren't tried."}, {"charge": "0", "starting_structures": "39", "hydrogen_is": "two H on metals", "hydrogen": [{"nearest_O_Å": 2.381, "its_metals": "Zn at 1.67 Å (4 O), Ga at 1.79 Å (4 O)", "other_H_Å": 2.47, "Bader_charge_e": -0.46}, {"nearest_O_Å": 2.708, "its_metals": "Zn at 1.59 Å (3 O), In at 2.08 Å (5 O)", "other_H_Å": 2.47, "Bader_charge_e": -0.45}], "from_the_chosen_site_Å": 1.03, "film's_change": {"furthest_move": "In by 1.98 Å", "move_over_0.5_Å": "1 In, 7 O and 2 Zn", "bonds_broken": "4 In–O and 2 Zn–O", "bonds_made": "3 In–O, 1 Ga–O and 3 Zn–O"}, "atoms_within_3.5_Å_xyz": "H -0.02 0.20 1.22; H 0.02 -0.20 -1.22; Zn -1.25 0.93 0.34; Zn 1.53 0.26 -0.98; O 2.34 -0.21 0.74; Ga 1.45 0.45 2.21; O 0.15 2.67 -0.24; O -2.62 -0.82 0.74; O -1.92 1.67 -1.46; In -1.07 0.24 -2.94; O 0.20 -3.32 0.61; O -1.81 2.26 1.83", "H's_wavenumbers_cm⁻¹": [1643, 1541, 955, 804, 729, 613], "formation_energy_eV": {"r²SCAN": 3.85, "HSE06": 3.76, "DD-PBE0": 3.77, "HISS": 3.98, "HSE06, relaxed": 3.75}, "to_add_for_a_free_energy_eV": {"note": "Those two gases can't be in equilibrium together. In H₂, water sets a far lower potential for O, which wasn't calculated."}}], "level_(+2/0)_from_the_conduction_edge_eV": {"r²SCAN": 0.84, "HSE06": 0.63, "DD-PBE0": 0.2, "HISS": 0.23, "HSE06, relaxed": 0.59}, "stable_charge_at_the_conduction_edge,_before_any_hop": {"r²SCAN": "+2", "HSE06": "+2", "DD-PBE0": "+2", "HISS": "+2", "HSE06, relaxed": "+2"}, "those_methods_agree_on_it": true, "formation_energy_of_this_site's_vacancy_with_no_H,_before_any_settling_elsewhere,_by_charge_eV": {"+2": {"r²SCAN": 4.05, "HSE06": 4.4, "DD-PBE0": 5.34, "HISS": 5.74, "HSE06, relaxed": 4.44}, "0": {"r²SCAN": 3.87, "HSE06": 3.7, "DD-PBE0": 3.78, "HISS": 4.26, "HSE06, relaxed": 3.69}}, "energy_of_filling_it_from_H₂,_for_each_H,_with_electrons_at_the_conduction_edge_eV": {"from charge 0 to 0": {"r²SCAN": -0.01, "HSE06": 0.03, "DD-PBE0": -0.01, "HISS": -0.14, "HSE06, relaxed": 0.03}, "from charge +2 to 0": {"r²SCAN": -0.1, "HSE06": -0.32, "DD-PBE0": -0.79, "HISS": -0.88, "HSE06, relaxed": -0.35}}, "notes": ["At charge +2, the film doesn't go back once the defect is undone, but in r²SCAN stays 0.72 eV over where it began.", "At charge 0, the film doesn't go back once the defect is undone, but in r²SCAN stays 0.48 eV over where it began."], "note_on_the_runs": "A run of rough relaxations has up to four, with the time of all and the steps of the longest.", "run_times": ["rough r²SCAN relaxations of a search, in our DFT code, 36 runs (168 to 169 atoms): 48 to 859 s each on 8 vCPUs (AMD EPYC).", "relaxations with a learned potential, and not DFT, 2 runs (169 atoms): 6 to 7 s each on one shared H100.", "r²SCAN relaxation and single point, in our DFT code, 5 runs (168 to 169 atoms): 244 to 344 s each on 8 vCPUs (AMD EPYC).", "single points in HSE06, DD-PBE0, HISS, with the search for lower states, in our DFT code, 3 runs (168 to 169 atoms): 41 to 53 s each on one H200.", "HSE06 relaxation and single point, in our DFT code, 3 runs (168 to 169 atoms): 21 to 24 s each on one H200.", "r²SCAN force constants by finite differences, in our DFT code, 3 runs (168 to 169 atoms): 282 to 981 s each on 8 vCPUs (AMD EPYC).", "the molecule O₂ in each method, in our DFT code (2 atoms): 69 s on one H200.", "the molecule H₂ in each method, in our DFT code (2 atoms): 52 s on one H200.", "single points in r²SCAN, HSE06, DD-PBE0, HISS, with the search for lower states, in our DFT code (168 atoms): 120 s on one H200.", "single points in HSE06, with the search for lower states, in our DFT code (168 atoms): 39 s on one H200."]}